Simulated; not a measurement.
{"formula": "TaSe2", "space_group": "R3m", "property": "electric field gradients and quadrupole couplings", "method": {"name": "r²SCAN+rVV10", "program": "dft", "known_error": "In our tests on 74 crystals, none a known magnet or with a U, 83 quadrupole couplings lay typically 10% from the measured ones, but small ones can be far off, and in four salts with nearly degenerate d orbitals Fe's Mössbauer splittings were mostly 1.6 to 3 times too large."}, "notes": ["The gradients are for atoms at rest. Vzz is the tensor's principal value of largest size. A coupling is the size of eQVzz/h, for the isotope's tabulated quadrupole moment Q (Stone, IAEA, INDC(NDS)-0833, 2021). A site's number counts its element's sites in the structure's order.", "Spin–orbit coupling is left out, which can move the gradients at and beside Ta. In our tests it moved some heavy elements' by next to nothing, and Bi's in Bi₂Se₃ by over half.", "The remaining notes are on the crystal's structure and ground state.", "The ground state's two gaps alone don't show whether spin–orbit coupling has inverted the bands.", "The magnetic orders were compared without spin–orbit coupling, which is strong on Ta, and can change which is lowest.", "r²SCAN+rVV10 can choose the wrong magnetic order, or give one to a crystal that really has none."], "caution": "The crystal's structure or ground state is in some doubt; see the notes after the results.", "values": {"sites": {"Ta": {"Vzz_1e21_V_per_m2": -18.0, "asymmetry": 0.06, "Vzz_axis": "along c", "isotope": "181Ta", "quadrupole_coupling_size_MHz": 1383, "highest_NQR_line_MHz": 296}, "Se1": {"Vzz_1e21_V_per_m2": -6.29, "asymmetry": 0.03}, "Se2": {"Vzz_1e21_V_per_m2": -6.0, "asymmetry": 0.03}}}, "structure": {"cell": {"a": 3.452, "c": 19.481}, "sites": [["Ta", "3a", 0, 0, 0], ["Se", "3a", 0, 0, 0.2479], ["Se", "3a", 0, 0, 0.419]], "relaxed_in": "r²SCAN+rVV10", "starting_structure": "a calculated one from the Materials Project"}, "ground_state": {"method": "r²SCAN+rVV10", "program": "dft", "energy_above_hull_meV_per_atom": 0, "magnetic_order": "antiferromagnetic"}, "notes_on_the_results": {"notes": ["By Löwdin's projections, Ta's d orbitals hold 3.87 electrons, and dxy + dx²−y² − (dxz + dyz)/2 − dz² is −0.03, with z along the axis of Vzz. These counts move charge from anions to cations, so they compare only between sites with like neighbours, and to about 0.03 electron. A positive imbalance makes Vzz more positive, but uneven p orbitals, which aren't counted, often outweigh it.", "The gradients are those of the magnetic state, whose order, uneven filling of the orbitals or slight distortion can give a site a gradient or an asymmetry that the structure's symmetry forbids. Where it makes a site's atoms differ, the largest is given. Vzz runs from −18.0 to −17.2 at Ta and from −6.29 to −5.97 at Se1. An NQR line leaves out the hyperfine field of that order, which would split it.", "The remaining notes are on the crystal's structure and ground state.", "In its magnetic order, a distortion shifts atoms by up to 0.01 Å, which is averaged out in the structure that is given.", "Calculated moments can open a gap as narrow as this crystal's in one that is really a metal, as r²SCAN's do in TaSe₂, though a real gap may also be wider."]}, "run_times": {"this_property": ["r²SCAN+rVV10 single point with electric field gradients (12 atoms, 800 k-points, spin-polarised): 2.1 min on 16 vCPUs (AMD EPYC).", "r²SCAN+rVV10 single point (12 atoms, 800 k-points, spin-polarised): 5.1 min on 16 vCPUs (AMD EPYC).", "Together these used 1.9 vCPU-hours."]}}